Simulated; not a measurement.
{"formula": "Li2MgNpSe4", "space_group": "P2/m", "property": "refractive index and optical absorption", "method": {"name": "r²SCAN by independent particles, moved to HSE06's gap, without excitons, local fields, phonons or spin–orbit coupling", "program": "dft", "known_error": "We have no test on magnets, and in our tests on 54 other crystals with direct gaps over 1.2 eV, it missed the refractive index measured below the gap by 3% on average."}, "notes": ["In a magnet one shift for all transitions is crude, and those within an ion's own shell, which colour many such crystals, are missing. With Np, spin–orbit coupling could lower the edge by anything from almost nothing to about 1.2 eV, and no value from this spectrum is corrected for that. If p, d or f levels of Np form a band edge, spin–orbit coupling mixes them, which can brighten a weak or forbidden transition, though not one that parity forbids, and can shrink the spread between polarisations. r²SCAN misplaces the f levels of Np, so the transitions from or to them are unreliable.", "Spin–orbit coupling, which is left out, splits a partly filled f shell, and may change the gap and this spectrum markedly.", "The onsets share the error of HSE06's gap. We have no test on such magnets, and in our tests on four magnetic dioxides of actinides HSE06 missed the measured gap by 0.3 eV on average.", "The remaining notes are on the crystal's structure and ground state.", "A partly filled 5f shell has several states in r²SCAN, and a calculation can end in one that is up to 0.1 eV per atom above the lowest, with another gap and another ranking of the magnetic orders.", "The ground state's moments on neptunium are the spins alone, without the orbital moments that spin–orbit coupling brings. The real moments on neptunium, and their order, may be quite different, or they may vanish.", "r²SCAN puts the filled 5f levels of neptunium too high and the empty ones too low, so the real gap may be much wider than r²SCAN's.", "r²SCAN can choose the wrong magnetic order, or give one to a crystal that really has none."], "caution": "Some of these results are doubtful; see the notes after them.", "values": {"refractive_index_at_long_wavelengths": 2.53, "electronic_permittivity": 6.39, "refractive_index_at_589_nm": 2.86, "refractive_index_at_589_nm_by_polarisation": {"at 39° from c": 2.71, "along b": 2.92, "at 20° from a": 2.96}, "birefringence_at_long_wavelengths": 0.175, "birefringence_at_589_nm": 0.254, "abbe_number": null, "onset_of_direct_absorption_at_1_per_μm_eV": 2.19, "onset_above_band_gap_eV": 0.26, "onset_of_direct_absorption_at_10_per_μm_eV": 2.37, "direct_absorption_at_589_nm_per_μm": 0.38, "efficiency_of_an_ideal_solar_cell_0.5_μm_thick_by_direct_absorption_percent": 17.1}, "structure": {"cell": {"a": 6.808, "b": 4.032, "c": 6.831, "beta": 108.98}, "sites": [["Li", "1a", 0, 0, 0], ["Li", "1e", 0.5, 0.5, 0], ["Mg", "1f", 0, 0.5, 0.5], ["Np", "1g", 0.5, 0, 0.5], ["Se", "2m", 0.2412, 0, 0.7411], ["Se", "2n", 0.2466, 0.5, 0.2471]], "relaxed_in": "r²SCAN", "starting_structure": "a calculated one from the Alexandria database"}, "ground_state": {"method": "r²SCAN", "program": "dft", "energy_above_hull_meV_per_atom": 5, "magnetic_order": "antiferromagnetic"}, "notes_on_the_results": {"notes": ["Every transition is moved up by 0.80 eV, which makes the least direct gap 1.98 eV, as in HSE06. The band gap in HSE06 is 1.92 eV, and without phonons nothing is absorbed between the two.", "The transition across r²SCAN's least direct gap is forbidden or nearly so: its Kane energy 2|p|²/m is under 0.01 eV. The first transition at that point whose mean Kane energy is 1 eV or more lies 2.00 eV higher.", "Some polarisation reaches 1 per μm at 2.15 eV, and at 2.27 eV all of them do, a spread of 0.12 eV. The first polarisation lies at 23° from c and the last along b, 90° apart.", "Up to 9 eV, the mean ε₂, smoothed by 0.1 eV, has peaks of 5.9 at 5.0 eV and 9.8 at 7.6 eV.", "Light of 589 nm lies above the direct gap, so the index there is the real part of a complex one, which we haven't tested and which can change fast with the wavelength. The mean index rises by 0.1112 from 656 to 486 nm, for an Abbe number of 16.8, which doesn't count, since the crystal absorbs at or near those wavelengths.", "Sunlight (AM1.5G) offers 16.4 mA/cm² above the band gap of 1.92 eV, of which a film 500 nm thick on a mirror, with no reflection at its front, absorbs 11.5 by direct transitions. With only the radiative loss of a perfect absorber with that gap, a film's efficiency would be 17.1%."]}, "run_times": {"this_property": ["HSE06 single point with band energies, 2 runs (16 atoms, 30 k-points, bands at 10 k-points, spin-polarised): 16 to 25 min each on 16 vCPUs (Intel Xeon).", "PBEsol+U single point, 3 runs (16 atoms, 8 k-points, spin-polarised): 41 s to 3.8 min each on 4 vCPUs (Intel Xeon), summing to 6.5 min.", "PBEsol+U search for the lowest filling of the orbitals (16 atoms, 8 k-points, spin-polarised, light settings): 5.2 min on 4 vCPUs (Intel Xeon).", "r²SCAN single point with independent-particle optics, 2 runs (16 atoms, 120 k-points, spin-polarised): 7.8 min (1 k-point for the optics, 48 empty bands) and 29 min (91 empty bands, k·p interpolation between the k-points) on 16 vCPUs (Intel Xeon).", "Together these used 21 vCPU-hours."]}}